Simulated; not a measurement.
{"formula": "La2Au4SnSb", "space_group": "P-3m1", "property": "electric field gradients and quadrupole couplings", "method": {"name": "r²SCAN", "program": "dft", "known_error": "These runs use's own PAW data, which differ from the ground state's."}, "notes": ["The gradients are for atoms at rest. Vzz is the tensor's principal value of largest size. A coupling is the size of eQVzz/h, for the isotope's tabulated quadrupole moment Q (Stone, IAEA, INDC(NDS)-0833, 2021). A site's number counts its element's sites in the structure's order.", "Spin–orbit coupling is left out, which can move the gradients at and beside Au, Sn and Sb. In our tests it moved some heavy elements' by next to nothing, and Bi's in Bi₂Se₃ by over half."], "caution": "Some of these results are doubtful; see the notes after them.", "values": {"sites": {"La": {"Vzz_1e21_V_per_m2": 1.3, "asymmetry": 0.0, "isotope": "139La", "quadrupole_coupling_size_MHz": 6.47, "highest_NQR_line_MHz": 1.39}, "Au1": {"Vzz_1e21_V_per_m2": -5.92, "asymmetry": 0.0, "Vzz_axis": "along c (towards a neighbouring Au)", "isotope": "197Au", "quadrupole_coupling_size_MHz": 78.4, "highest_NQR_line_MHz": 39.2}, "Au2": {"Vzz_1e21_V_per_m2": -3.27, "asymmetry": 0.0, "Vzz_axis": "along c (towards a neighbouring Au)", "isotope": "197Au", "quadrupole_coupling_size_MHz": 43.2, "highest_NQR_line_MHz": 21.6}, "Sn": {"Vzz_1e21_V_per_m2": -9.99, "asymmetry": 0.0}, "Sb": {"Vzz_1e21_V_per_m2": -21.9, "asymmetry": 0.0, "isotope": "121Sb", "quadrupole_coupling_size_MHz": 287, "highest_NQR_line_MHz": 86.1}}}, "structure": {"cell": {"a": 4.804, "c": 9.691}, "sites": [["La", "2d", "1/3", "2/3", 0.2532], ["Au", "2d", "1/3", "2/3", 0.6075], ["Au", "2d", "1/3", "2/3", 0.9068], ["Sn", "1a", 0, 0, 0], ["Sb", "1b", 0, 0, 0.5]], "relaxed_in": "r²SCAN", "starting_structure": "a calculated one from the Open Quantum Materials Database"}, "ground_state": {"method": "r²SCAN", "program": "dft", "energy_above_hull_meV_per_atom": 21, "magnetic_order": "none"}, "notes_on_the_results": {"notes": ["By Löwdin's projections in the DFT code, Au1's d orbitals hold 9.64 electrons, and dxy + dx²−y² − (dxz + dyz)/2 − dz² is −0.02, with z along the axis of Vzz; Au2's d orbitals hold 9.64 electrons, and dxy + dx²−y² − (dxz + dyz)/2 − dz² is −0.02, with z along the axis of Vzz. These counts move charge from anions to cations, so they compare only between sites with like neighbours, and to about 0.03 electron. A positive imbalance makes Vzz more positive, but uneven p orbitals, which aren't counted, often outweigh it.", "The gradient at Au1 and Au2 is less sure than the known error says. Those of linear gold(I) were 11 to 38% too small, and those of square-planar gold(III) up to 1.9 mm/s off, most of all where the measured one is near zero.", "At La, Sn and Sb, a coarser mesh of k-points may change the gradient by up to a quarter, or by 0.04 × 10²¹ V/m² where it is small."]}, "run_times": {"this_property": ["r²SCAN single point with electric field gradients (8 atoms, 2,601 k-points): 3.2 min on 4 vCPUs (Intel Xeon).", "r²SCAN single point with electric field gradients on a coarser k-mesh as a check (8 atoms, 1,125 k-points): 28 s on 4 vCPUs (Intel Xeon).", "r²SCAN single point (8 atoms, 500 k-points): 19 s on 4 vCPUs (AMD EPYC).", "Together these used 16 vCPU-minutes."]}}